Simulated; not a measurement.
{"material": "Mg₂Er on GaN(0001)", "family": "contacts to nitride semiconductors", "design": {"semiconductor": "GaN", "face": "(0001)", "contact": "Mg2Er"}, "name": "Mg₂Er on GaN(0001)", "semiconductor": "GaN", "semiconductor_face": "(0001)", "contact": "Mg2Er", "contact_structure": "relaxed from COD 1524755", "contact_space_group": "P6_3/mmc", "spin": "none, so any magnetic order is left out", "terminating_element": null, "segregated_element": null, "method": "Periodic cells of alternating semiconductor and contact, each with two interfaces and its own orientation of the contact, which takes the strain. The learned potential PET-MAD chose each cell's endings and arrangement. Our DFT code then relaxed all but the semiconductor's middle in r²SCAN (PAW, 480 eV). That build's own runs of the bulk crystals set its energies and levels against tables of the crystals' lattices, energies of formation and HSE06 band edges. A barrier joins r²SCAN's Fermi level to the bulk's HSE06 band edges through the electrostatic potential in that middle, with spin–orbit coupling in the valence edge. It is the named face's, and the interface energy is the mean of that face's and the opposite one's. The interface energy is against the bulk semiconductor and the strained contact, whose strain energy is the learned potential's, at the chemical potentials given, which are in the middle of any range that is left free, and against the pure element for any added atoms. That with no reservoir has each cell at the potentials that favour it least, of those that the two crystals allow. A relaxation has settled once its forces are under 0.12 eV/Å and the next step promises under 0.03 eV, or once they are under 0.35 eV/Å and two steps have gained under 0.03 eV.", "check_against_measurements": {"summary": "This method failed its comparison with measurements on such contacts. Against published electron barriers of 13 contacts on GaN and AlN, it was 1.16 eV off (root mean square), though studies of n-type and p-type layers differ by more than that among themselves. Within one study, the difference between two contacts was 1.00 eV off, which is worse than the 0.42 eV of predicting none. AlGaN₂, BN, most compounds and interface energies are unchecked. That comparison came before the search was made to favour stoichiometric faces, and a rerun of most of its cases was still worse than predicting none. The calculated gaps of GaN and AlN are 3.15 and 5.61 eV, against a measured 3.43 (Liu et al., MRS Proceedings) and 6.02 (Physical Review B 82, 075208, 2010). So these values are this method's, and aren't known to be a real contact's.", "properties": {}}, "notes": ["on this polar face the barrier is rough, as the potential's slope in the semiconductor's middle is followed in a straight line to the face", "the 4f electrons of Er are held in the core, as for a trivalent atom", "every interface is clean and at 0 K; the search lets the outer 3 to 4 Å of each crystal mix, which for a reactive metal can take up most or all of the contact, as that may be only 11 Å thick", "the search is short and can miss the lowest arrangement, and the barriers have no image lowering or band bending", "the k-mesh is shifted to leave out the zone's centre, so states at a band's very edge aren't sampled; a negative barrier means that the Fermi level lies in the band, and its size is rough", "VASP supplied the band edges' small steps from the k-mesh to the true extrema, and the spin–orbit shift", "the learned potential was given Y in place of Er", "in choosing the cells, any more or less N than a stoichiometric face has was priced at whichever end of the semiconductor's range of chemical potentials favours it least", "the search could add or remove outer atoms, so the element that meets the contact needn't be the one that usually ends this face"], "caution": "Some of these results are doubtful; see the notes after them.", "electron_barrier_eV": 0.53, "hole_barrier_eV": 2.62, "hse06_band_gap_eV": 3.15, "interface_energy_J_per_m2": -0.93, "interface_energy_with_no_reservoir_J_per_m2": -0.16, "values_are": "means over the cells", "cells_without_a_result": 0, "barrier_standard_error_eV": 0.27, "barrier_standard_error_is": "from the 0.27 eV by which such a contact's cells usually scatter", "chemical_potentials_against_the_elements_eV": {"Ga": -0.65, "N": -0.65, "Mg": -0.06, "Er": -0.12}, "cells": [{"contact_face": "(0001)", "contact_strains_percent": [6.3, 6.3], "area_angstrom2": 35.2, "formula": "Er8Ga32Mg14N37", "electron_barrier_eV": 0.53, "hole_barrier_eV": 2.62, "interface_energy_J_per_m2": -0.93, "rough_electron_barrier_at_the_opposite_face_eV": 0.38, "depth_of_the_deepest_atom_whose_bonding_differs_from_the_bulks_angstrom": 5.2, "k_mesh": [6, 6, 1], "largest_force_eV_per_angstrom": 0.081, "relaxation_settled": true, "thickest_mixed_layer_angstrom": 1.5, "contact_atoms": 22, "contact_atoms_over_3.6_angstrom_from_the_semiconductors": 10, "structure_from_the_learned_potential": {"lattice_angstrom": [[6.377, 0.0, 0.0], [-3.188, 5.523, 0.0], [1.722, -2.77, 38.355]], "species": ["Mg", "Mg", "Mg", "N", "Er", "Mg", "Er", "N", "N", "N", "N", "Ga", "Ga", "Ga", "Ga", "N", "N", "N", "N", "Ga", "Ga", "Ga", "Ga", "N", "N", "N", "N", "Ga", "Ga", "Ga", "Ga", "N", "N", "N", "N", "Ga", "Ga", "Ga", "Ga", "N", "N", "N", "N", "Ga", "Ga", "Ga", "Ga", "N", "N", "N", "N", "Ga", "Ga", "Ga", "Ga", "N", "N", "N", "N", "Ga", "Ga", "Ga", "Ga", "Ga", "N", "N", "Ga", "N", "Ga", "N", "Ga", "N", "N", "Er", "Mg", "Mg", "Er", "N", "N", "Mg", "Mg", "Mg", "Er", "Mg", "Er", "Mg", "Mg", "Mg", "Er", "Mg", "Er"], "cartesian_positions_angstrom": [[-0.229, 1.922, -15.268], [1.294, 4.715, -15.214], [-1.837, 4.54, -15.179], [0.743, 1.748, -13.503], [2.759, 1.723, -12.829], [6.231, 0.049, -12.74], [-0.077, 3.501, -12.355], [3.168, 0.014, -10.865], [1.614, 2.768, -10.799], [-1.573, 2.752, -10.781], [3.181, 5.521, -10.692], [1.613, 4.625, -10.067], [-1.624, 4.631, -10.057], [3.227, 1.844, -10.002], [0.023, 1.787, -10.012], [1.586, 4.604, -8.124], [-1.589, 4.603, -8.118], [3.196, 1.841, -8.095], [0.008, 1.842, -8.092], [3.187, 5.516, -7.455], [1.596, 2.771, -7.451], [-1.582, 2.77, -7.448], [0.0, 5.516, -7.449], [0.0, -0.002, -5.516], [4.785, 2.763, -5.512], [0.001, 5.523, -5.512], [1.597, 2.763, -5.514], [1.596, 4.603, -4.861], [3.191, 1.842, -4.862], [-1.594, 4.603, -4.861], [0.003, 1.84, -4.864], [1.594, 4.602, -2.917], [3.188, 1.841, -2.917], [-1.594, 4.602, -2.917], [0.0, 1.841, -2.917], [0.0, 0.0, -2.277], [4.783, 2.761, -2.277], [0.0, 5.522, -2.277], [1.594, 2.761, -2.277], [0.0, 0.0, -0.32], [4.783, 2.761, -0.32], [0.0, 5.522, -0.32], [1.594, 2.761, -0.32], [1.594, 4.602, 0.32], [3.188, 1.841, 0.32], [-1.594, 4.602, 0.32], [0.0, 1.841, 0.32], [1.594, 4.602, 2.277], [3.188, 1.841, 2.277], [-1.594, 4.602, 2.277], [0.0, 1.841, 2.277], [0.0, 0.0, 2.917], [4.783, 2.761, 2.917], [0.0, 5.522, 2.917], [1.594, 2.761, 2.917], [-0.006, -0.037, 4.903], [4.818, 2.775, 4.865], [-0.003, 5.549, 4.89], [1.554, 2.771, 4.868], [1.56, 4.61, 5.553], [3.184, 1.88, 5.515], [-1.569, 4.615, 5.551], [-0.003, 1.792, 5.484], [4.512, 2.478, 7.648], [-1.586, 4.442, 7.521], [1.574, 4.43, 7.53], [1.836, 2.474, 7.703], [-0.008, 1.664, 7.621], [3.182, 5.244, 8.274], [3.2, 1.651, 8.907], [0.007, 5.127, 8.544], [3.113, 5.094, 10.209], [-0.087, 4.402, 10.303], [-0.177, 2.152, 10.36], [3.222, 2.666, 10.672], [1.673, 0.014, 11.138], [1.508, 4.912, 11.721], [1.534, 2.163, 11.819], [4.678, 1.733, 11.968], [3.056, 1.898, 13.338], [-0.046, 1.969, 13.339], [-1.709, 4.705, 14.086], [1.492, 4.65, 15.564], [-1.692, 2.62, 16.067], [1.496, 1.055, 16.643], [4.688, 0.885, 18.481], [3.054, 3.754, 18.445], [-0.066, 3.762, 18.432], [1.494, 0.955, 20.222], [-1.679, 2.796, 20.794], [1.49, 4.658, 21.454]]}, "structure_relaxed_in_r2scan": {"lattice_angstrom": [[6.377, 0.0, 0.0], [-3.188, 5.523, 0.0], [1.801, -2.655, 38.279]], "species": ["Mg", "Mg", "Mg", "N", "Er", "Mg", "Er", "N", "N", "N", "N", "Ga", "Ga", "Ga", "Ga", "N", "N", "N", "N", "Ga", "Ga", "Ga", "Ga", "N", "N", "N", "N", "Ga", "Ga", "Ga", "Ga", "N", "N", "N", "N", "Ga", "Ga", "Ga", "Ga", "N", "N", "N", "N", "Ga", "Ga", "Ga", "Ga", "N", "N", "N", "N", "Ga", "Ga", "Ga", "Ga", "N", "N", "N", "N", "Ga", "Ga", "Ga", "Ga", "Ga", "N", "N", "Ga", "N", "Ga", "N", "Ga", "N", "N", "Er", "Mg", "Mg", "Er", "N", "N", "Mg", "Mg", "Mg", "Er", "Mg", "Er", "Mg", "Mg", "Mg", "Er", "Mg", "Er"], "cartesian_positions_angstrom": [[-0.293, 1.838, -15.221], [1.103, 4.723, -15.198], [-1.959, 4.311, -15.127], [0.686, 1.746, -13.43], [2.688, 1.663, -12.854], [6.198, 0.013, -12.732], [-0.087, 3.483, -12.357], [3.159, 0.016, -10.84], [1.606, 2.765, -10.773], [-1.559, 2.758, -10.752], [3.171, 5.516, -10.675], [1.598, 4.622, -10.074], [-1.628, 4.628, -10.065], [3.226, 1.852, -10.028], [0.023, 1.787, -10.02], [1.584, 4.605, -8.108], [-1.59, 4.607, -8.103], [3.198, 1.845, -8.095], [0.01, 1.843, -8.08], [3.186, 5.517, -7.463], [1.599, 2.771, -7.461], [-1.582, 2.771, -7.46], [-0.0, 5.521, -7.459], [-0.002, 0.001, -5.51], [4.784, 2.766, -5.508], [-0.001, 5.527, -5.508], [1.597, 2.766, -5.509], [1.593, 4.606, -4.868], [3.189, 1.845, -4.868], [-1.596, 4.606, -4.868], [0.001, 1.843, -4.871], [1.594, 4.602, -2.917], [3.188, 1.841, -2.917], [-1.594, 4.602, -2.917], [0.0, 1.841, -2.917], [0.0, 0.0, -2.277], [4.783, 2.761, -2.277], [0.0, 5.522, -2.277], [1.594, 2.761, -2.277], [0.0, 0.0, -0.32], [4.783, 2.761, -0.32], [0.0, 5.522, -0.32], [1.594, 2.761, -0.32], [1.594, 4.602, 0.32], [3.188, 1.841, 0.32], [-1.594, 4.602, 0.32], [0.0, 1.841, 0.32], [1.594, 4.602, 2.277], [3.188, 1.841, 2.277], [-1.594, 4.602, 2.277], [0.0, 1.841, 2.277], [0.0, 0.0, 2.917], [4.783, 2.761, 2.917], [0.0, 5.522, 2.917], [1.594, 2.761, 2.917], [-0.01, -0.029, 4.894], [4.825, 2.784, 4.848], [-0.005, 5.558, 4.883], [1.555, 2.775, 4.863], [1.556, 4.613, 5.552], [3.193, 1.891, 5.531], [-1.573, 4.621, 5.546], [-0.005, 1.797, 5.498], [4.508, 2.501, 7.682], [-1.603, 4.452, 7.504], [1.562, 4.442, 7.516], [1.796, 2.508, 7.754], [-0.02, 1.681, 7.6], [3.169, 5.271, 8.269], [3.172, 1.652, 8.893], [-0.019, 5.123, 8.552], [3.103, 5.17, 10.18], [-0.1, 4.355, 10.282], [-0.151, 2.11, 10.407], [3.229, 2.564, 10.712], [1.649, -0.079, 11.213], [1.514, 4.896, 11.654], [1.53, 2.127, 11.82], [4.692, 1.674, 11.936], [3.059, 1.846, 13.358], [-0.052, 1.923, 13.336], [-1.722, 4.656, 14.113], [1.521, 4.56, 15.585], [-1.815, 2.542, 16.064], [1.456, 1.052, 16.72], [4.642, 0.861, 18.458], [3.024, 3.717, 18.4], [-0.111, 3.76, 18.391], [1.464, 0.921, 20.231], [-1.66, 2.744, 20.757], [1.46, 4.669, 21.3]]}}], "notes_on_the_results": {"notes": ["in cell 1 one or more of the contact's atoms have at least four N neighbours, as in their nitride, which the mixed layer's thickness can miss; the barrier is that of this reacted interface", "in cell 1 the two interfaces together hold much more N than the semiconductor's formula gives, as the search could add and remove atoms; a real contact with less N to draw on could have another barrier", "in its cell the two crystals have mixed, so the interface isn't abrupt: the barrier there is that of the mixed layer found, and not of the contact's own crystal and face, and the interface energy includes the heat of that reaction, as far as this thin cell and short search let it go", "the search could add or remove atoms at the chemical potentials given, as if from a reservoir, and the interface energy includes what that gained; had the two crystals been their only source, with pure elements left over, the same cells would give −0.16 J/m², or less if those elements reacted in turn", "the bulk lattices, and any relaxation that isn't's, with its printed forces, are from older builds, which hold a lanthanide's 4f shell in the core by other PAW files: pslibrary's, with an added f projector"]}, "run_times": ["structure search with the learned potential PET-MAD (91 atoms): 540 s on 16 vCPUs (AMD EPYC).", "r²SCAN relaxation in our DFT code (91 atoms): 141 s on 16 vCPUs (Intel Xeon).", "r²SCAN single point of a contact's cell in our DFT code (91 atoms): 93 s on 16 vCPUs (AMD EPYC).", "r²SCAN single point of the bulk semiconductor in our DFT code (4 atoms): 3 s on 16 vCPUs (AMD EPYC).", "r²SCAN single points of the bulk references in our DFT code, 3 runs (2 to 12 atoms): 4 to 15 s each on 8 vCPUs (AMD EPYC, Intel Xeon).", "r²SCAN single points of the bulk references in our DFT code, 3 runs (2 to 4 atoms): 5 to 7 s each on 16 vCPUs (AMD EPYC, Intel Xeon)."]}